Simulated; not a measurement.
{"formula": "CaCu3Fe2Sb2O12", "space_group": "Pn-3", "property": "refractive index and optical absorption", "method": {"name": "r²SCAN+U by independent particles, moved to HSE06's gap, without excitons, local fields, phonons or spin–orbit coupling", "program": "dft", "known_error": "We have no test on magnets, and in our tests on 54 other crystals with direct gaps over 1.2 eV, it missed the refractive index measured below the gap by 3% on average."}, "notes": ["In a magnet one shift for all transitions is crude, and those within an ion's own shell, which colour many such crystals, are missing. If p, d or f levels of Sb form a band edge, spin–orbit coupling mixes them, which can brighten a weak or forbidden transition, though not one that parity forbids.", "The onsets share the error of HSE06's gap. In our tests on 44 magnetic insulators of 3d metals, HSE06 missed the measured gap, mostly an edge of absorption, by 0.7 eV on average, and was usually too wide.", "The remaining notes are on the crystal's structure and ground state.", "r²SCAN binds monovalent Cu in oxides too weakly against divalent Cu and the metal, by about 0.1 eV for each Cu atom in our test against measurement. So it makes Cu₂O unstable against CuO and Cu, though the real one is stable.", "r²SCAN+U can choose the wrong magnetic order, or give one to a crystal that really has none."], "caution": "The crystal's structure or ground state is in some doubt; see the notes after the results.", "structure": {"origin_choice": 2, "cell": {"a": 7.506}, "sites": [["Ca", "2a", 0.25, 0.25, 0.25], ["Cu", "6d", 0.25, 0.75, 0.75], ["Fe", "4b", 0, 0, 0], ["Sb", "4c", 0.5, 0.5, 0.5], ["O", "24h", 0.0554, 0.5753, 0.7524]], "relaxed_in": "r²SCAN+U (U = 2.5 eV on Fe)", "starting_structure": "a calculated one from the Materials Project"}, "values": {"refractive_index_at_long_wavelengths": 2.17, "electronic_permittivity": 4.73, "refractive_index_at_589_nm": 2.27, "abbe_number": 14, "onset_of_direct_absorption_at_1_per_μm_eV": 3.32, "onset_above_band_gap_eV": 0.12, "onset_of_direct_absorption_at_10_per_μm_eV": 3.59, "direct_absorption_at_589_nm_per_μm": 0, "efficiency_of_an_ideal_solar_cell_0.5_μm_thick_by_direct_absorption_percent": 2.0}, "ground_state": {"method": "r²SCAN+U", "program": "dft", "energy_above_hull_meV_per_atom": 21, "magnetic_order": "ferrimagnetic"}, "notes_on_the_results": {"notes": ["Every transition is moved up by 1.41 eV, which makes the least direct gap 3.30 eV, as in HSE06. The band gap in HSE06 is 3.20 eV, and without phonons nothing is absorbed between the two.", "The transition across r²SCAN+U's least direct gap, at Γ, is weak: its Kane energy 2|p|²/m is 0.35 eV, as a mean over polarisations. Several states lie at each end, and the Kane energy is summed over those at one end. The first transition at that point whose mean Kane energy is 1 eV or more lies 1.00 eV higher.", "Up to 10 eV, the mean ε₂, smoothed, has peaks of 4.5 at 3.8 eV, 4.5 at 5.0 eV, 4.2 at 6.2 eV and 4.1 at 9.5 eV.", "Sunlight (AM1.5G) offers 1.1 mA/cm² above the band gap of 3.20 eV, of which a film 500 nm thick on a mirror, with no reflection at its front, absorbs 0.8 by direct transitions. With only the radiative loss of a perfect absorber with that gap, a film's efficiency would be 2.0%.", "The remaining notes are on the crystal's structure and ground state.", "The crystal has moments on Cu, which has no U, and in our tests on such compounds the gap in r²SCAN+U was typically a third of HSE06's."]}, "run_times": {"this_property": ["HSE06 single point with band energies (40 atoms, 3×3×3 k-mesh, bands at 5 k-points, spin-polarised): 79 s on 32 vCPUs (AMD EPYC).", "r²SCAN+U single point with independent-particle optics, 2 runs (40 atoms, 5×5×5 k-mesh, spin-polarised): 47 s (1 k-point for the optics, 83 empty bands) and 15 min (131 empty bands) on 16 vCPUs (AMD EPYC).", "Together these used 5.0 vCPU-hours."]}}